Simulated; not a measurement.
{"formula": "Zn2GeSiN4", "space_group": "I-4", "property": "surface energy and band edges", "of": {"face": "(1 0 1)", "terminations": ["N, with Ge at 0.30 Å beneath it as cut", "Zn, with N at 0.56 Å beneath it as cut"]}, "method": {"name": "r²SCAN on a slab", "program": "dft"}, "notes": ["The cut breaks 13.9 Zn–N (2.03 to 2.04 Å) and 4.6 Ge–N (1.86 Å) bonds per nm², for the two new faces together.", "The slab's two sides differ, so its energy and stress are their means, and any pair of numbers is in the order of the terminations.", "The slab is bare and stoichiometric. A learned potential (PET-OMat) chose its cut.", "The remaining notes are on the crystal's structure and ground state.", "The gap in r²SCAN is typically 20 to 30% too narrow, by our tests."], "caution": "Some of these results are doubtful; see the notes after them.", "values": {"mean_surface_energy_J_per_m2": null, "ionisation_energy_eV": null, "electron_affinity_eV": null}, "structure": {"cell": {"a": 4.496, "c": 8.515}, "sites": [["Zn", "2a", 0, 0, 0], ["Zn", "2c", 0, 0.5, 0.25], ["Ge", "2b", 0, 0, 0.5], ["Si", "2d", 0, 0.5, 0.75], ["N", "8g", 0.2059, 0.2607, 0.6299]], "relaxed_in": "r²SCAN", "starting_structure": "a calculated one from the Open Quantum Materials Database", "slab": {"atoms": 40, "thickness_A": 19.9, "surface_cell": {"a": 4.5, "b": 5.31, "gamma": 115.0}}}, "ground_state": {"method": "r²SCAN", "program": "dft", "energy_above_hull_meV_per_atom": 9, "magnetic_order": "none"}, "notes_on_the_results": {"notes": ["As cut, the slab has an electric field inside, from a polar cut or from charge that passes between its sides, and it wasn't relaxed. Another termination of this face needn't have one. Such a field tilts a slab's levels, and makes its energy depend on its thickness. So its figures are unreliable, and none is given as a value."], "on_the_method": {"known_error": "None applies, since it gives no value."}}, "run_times": {"this_property": ["The learned potential PET-OMat, first guess at the structure, which DFT may not use (8 atoms): 9 s on 4 vCPUs (AMD EPYC).", "The learned potential PET-OMat, screening and relaxations of candidate slabs, 4 runs (at most 128 atoms): from 56 s (1 face) to 12 min (14 faces) on 16 vCPUs, summing to 16 min.", "r²SCAN single point, 21 runs: from 15 s (32 atoms, 16 k-points, cell with vacuum) to 9.7 min (112 atoms, 49 k-points, cell with vacuum) on 16 vCPUs (AMD EPYC), summing to 37 min.", "r²SCAN single point, 7 runs: from 10 s (8 atoms, 128 k-points) to 25 s (16 atoms, 96 k-points) on 4 vCPUs (AMD EPYC), summing to 2.1 min.", "r²SCAN relaxation in a fixed cell, 5 runs (cell with vacuum): from 20 s (32 atoms, 16 k-points, 5 steps) to 2.3 min (80 atoms, 36 k-points, 6 steps) on 16 vCPUs (AMD EPYC), summing to 4.9 min.", "r²SCAN single point with band energies (48 atoms, 16 k-points, bands at 38 k-points, cell with vacuum): 53 s on 16 vCPUs (AMD EPYC).", "r²SCAN single point with band energies (8 atoms, 75 k-points, bands at 1 k-point): 8 s on 4 vCPUs (AMD EPYC).", "HSE06 single point with band energies (8 atoms, 75 k-points, bands at 3 k-points): 15 s on 16 vCPUs (AMD EPYC).", "HSE06 single point, 2 runs (cell with vacuum): 3.9 min (32 atoms, 9 k-points) and 39 min (48 atoms, 16 k-points) on 16 vCPUs (AMD EPYC).", "Together these used 27 vCPU-hours.", "These runs were for 6 cuts of its faces together."]}}